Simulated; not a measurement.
{"formula": "Ag2NiMnO4", "space_group": "P2/m", "property": "electric field gradients and quadrupole couplings", "method": {"name": "r²SCAN+U (U = 2.4 eV on Ni and 1.7 eV on Mn)", "program": "our DFT code", "known_error": "In our tests on 74 crystals, none a known magnet or with a U, 83 quadrupole couplings lay typically 10% from the measured ones, but small ones can be far off, and in four salts with nearly degenerate d orbitals Fe's Mössbauer splittings were mostly 1.6 to 3 times too large."}, "notes": ["The gradients are for atoms at rest. Vzz is the tensor's principal value of largest size. A coupling is the size of eQVzz/h, for the isotope's tabulated quadrupole moment Q (Stone, IAEA, INDC(NDS)-0833, 2021). A site's number counts its element's sites in the structure's order.", "The gradient at Ni is less sure than the known error says. In our repeats of gradients over 0.3 × 10²¹ V/m² that passed our other checks, our DFT code's and VASP's sizes differed by over a quarter at 17 of 48 sites of Ni and 12 of 44 of Ir, against 4% of all others.", "The gradients are those of the magnetic state, whose order, uneven filling of the orbitals or slight distortion can give a site a gradient or an asymmetry that the structure's symmetry forbids. Where it makes a site's atoms differ, the largest is given. An NQR line leaves out the hyperfine field of that order, which would split it.", "The remaining notes are on the crystal's structure and ground state.", "In our tests on oxides, the gap in r²SCAN with a U missed measured ones by 0.5 eV on average, and was about as often too wide as too narrow.", "r²SCAN+U can choose the wrong magnetic order, or give one to a crystal that really has none."], "caution": "Some of these results are doubtful; see the notes after them.", "structure": {"cell": {"a": 5.189, "b": 2.948, "c": 6.424, "beta": 106.51}, "sites": [["Ag", "1a", 0, 0, 0], ["Ag", "1e", 0.5, 0.5, 0], ["Ni", "1f", 0, 0.5, 0.5], ["Mn", "1g", 0.5, 0, 0.5], ["O", "2m", 0.1325, 0, 0.3378], ["O", "2n", 0.4094, 0.5, 0.6615]], "relaxed_in": "r²SCAN+U (U = 2.4 eV on Ni and 1.7 eV on Mn)", "starting_structure": "a calculated one, made by putting other elements into a structure from the Materials Project or the Crystallography Open Database and relaxing it with the learned potential PET-OMat"}, "values": {"sites": {"Ag1": {"Vzz_1e21_V_per_m2": -17.8, "asymmetry": 0.29}, "Ag2": {"Vzz_1e21_V_per_m2": -16.7, "asymmetry": 0.26}, "Ni": {"Vzz_1e21_V_per_m2": 4.1, "asymmetry": 0.12, "isotope": "61Ni", "quadrupole_coupling_size_MHz": 16.0, "highest_NQR_line_MHz": 8.04}, "Mn": {"Vzz_1e21_V_per_m2": -4.89, "asymmetry": 0.71, "Vzz_axis": "towards a neighbouring O", "isotope": "55Mn", "quadrupole_coupling_size_MHz": 39.0, "highest_NQR_line_MHz": 10.8}, "O1": {"Vzz_1e21_V_per_m2": 6.19, "asymmetry": 0.88, "isotope": "17O", "quadrupole_coupling_size_MHz": 3.83, "highest_NQR_line_MHz": 1.03}, "O2": {"Vzz_1e21_V_per_m2": -6.66, "asymmetry": 0.32, "isotope": "17O", "quadrupole_coupling_size_MHz": 4.13, "highest_NQR_line_MHz": 1.21}}}, "ground_state": {"method": "r²SCAN+U", "program": "our DFT code", "energy_above_hull_meV_per_atom": 0, "magnetic_order": "antiferromagnetic"}, "notes_on_the_results": {"notes": ["By Löwdin's projections, Mn's d orbitals hold 4.96 electrons, and dxy + dx²−y² − (dxz + dyz)/2 − dz² is −0.08, with z along the axis of Vzz. These counts move charge from anions to cations, so they compare only between sites with like neighbours, and to about 0.03 electron. A positive imbalance makes Vzz more positive, but uneven p orbitals, which aren't counted, often outweigh it.", "Where the asymmetry is near 1, Vzz's sign and axis say little.", "The remaining notes are on the crystal's structure and ground state.", "In rougher runs, whose k-points may differ, another magnetic order has nearly the lowest one's energy, and a gap in r²SCAN+U that is about 0.4 eV narrower."]}, "run_times": {"this_property": ["Our DFT code, r²SCAN+U single point with electric field gradients (16 atoms, 480 k-points, spin-polarised): 35 s on 16 vCPUs (AMD EPYC).", "Our DFT code, r²SCAN+U single point (16 atoms, 480 k-points, spin-polarised): 52 s on 16 vCPUs (AMD EPYC).", "Together these used 23 vCPU-minutes."]}}